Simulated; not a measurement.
{"formula": "CaMoO3", "space_group": "P2_1/c", "property": "effective masses", "method": {"name": "r²SCAN+U without spin–orbit coupling or phonons, as the bare bands' conductivity masses, averaged over each edge's carriers at 300 K", "program": "The DFT code and BoltzTraP2 26.3.1"}, "notes": ["A carrier's mass is the harmonic mean over directions.", "The distance to the next band is the least at one k-point, among the states within 0.1 eV of the edge.", "The moments are held in their order, which a real crystal may have lost at 300 K. Another order, even of nearly the same energy, can halve or double a heavy mass.", "Values are capped at 50 mₑ. A heavier mass is only rough, and the interpolation's noise can make it far too light.", "These masses can depend strongly on the U, and with the same U two codes differed by a quarter in one of our tests. Real carriers in such a crystal may hop as small polarons, which are left out.", "Coordinates of k are in the reciprocal axes of the conventional cell.", "The remaining notes are on the crystal's structure and ground state.", "The gap in r²SCAN+U may be too narrow, but a U on Mo or W can also open a gap in a crystal that is really a metal.", "r²SCAN+U can choose the wrong magnetic order, or give one to a crystal that really has none.", "With a U, an order of the d orbitals can distort a crystal far more than it really does."], "caution": "Some of these results are doubtful; see the notes after them.", "values": {"electron_mass_mₑ": 2.4, "electron_masses_by_direction_mₑ": {"at 16° from a": 1.9, "at 16° from the normal to the ab plane": 2.6, "along b": 3.0}, "electron_density_of_states_mass_mₑ": 2.8, "effective_density_of_conduction_states_at_300_K_per_cm3": 1.2e+20, "conduction_bottom_at": "zone-boundary point k = (0, 0.5, 0.5)", "distance_to_the_next_conduction_band_of_its_spin_eV": 0.06, "hole_mass_mₑ": 4.1, "hole_masses_by_direction_mₑ": {"along c": 2.1, "along b": 4.0, "along a": "over 50"}, "hole_density_of_states_mass_mₑ": 6.0, "effective_density_of_valence_states_at_300_K_per_cm3": 3.7e+20, "valence_top_at": "zone-boundary point k = (0.5, 0.5, −0.5)", "distance_to_the_next_valence_band_of_its_spin_eV": 0.02}, "structure": {"cell": {"a": 7.711, "b": 5.466, "c": 5.692, "beta": 90.03}, "sites": [["Ca", "4e", 0.2498, 0.0164, 0.4458], ["Mo", "2a", 0, 0, 0], ["Mo", "2b", 0.5, 0, 0], ["O", "4e", 0.0518, 0.1933, 0.7089], ["O", "4e", 0.2497, 0.5951, 0.5308], ["O", "4e", 0.4514, 0.2037, 0.6957]], "relaxed_in": "r²SCAN+U (U = 2.7 eV on Mo)", "starting_structure": "a measured one from the Crystallography Open Database"}, "ground_state": {"method": "r²SCAN+U", "program": "dft", "energy_above_hull_meV_per_atom": 0, "magnetic_order": "antiferromagnetic"}, "notes_on_the_results": {"notes": ["Holes, whose edge lies at the zone-boundary point k = (0.5, 0.5, −0.5): 2.10 mₑ along c, 4.04 along b and 130 along a, with a harmonic mean of 4.10. Their density-of-states mass, with all bands and valleys, is 6.04 mₑ. At the edge's own wavevector, the next band of its spin lies 0.11 eV lower. Among the states within 0.1 eV of the edge, that vertical distance falls to about 0.02 eV.", "HSE06 puts the valence top at zone-boundary point k = (0, 0.5, 0.5), so the holes' masses may differ from these.", "The remaining notes are on the crystal's structure and ground state.", "The crystal's structure is within 0.1 Å of space group Pnma.", "The crystal's relaxation began in space group Pnma with 20 atoms in the primitive cell, and didn't keep that symmetry."], "on_the_method": {"known_error": "We have no test on magnets or on bands as narrow as its holes', whose masses depend strongly on the functional and the U, and whose real carriers often hop as small polarons."}}, "run_times": {"this_property": ["r²SCAN+U single point with band energies, 5 runs (20 atoms, 160 k-points, spin-polarised): from 52 s (bands at 110 k-points) to 2.1 min (bands at 320 k-points) on 16 vCPUs, summing to 7.4 min.", "BoltzTraP2, band interpolation and Boltzmann transport (20 atoms, 12 bands, 642 irreducible k-points): 12 s on 4 vCPUs (Intel Xeon).", "Together these used 2.0 vCPU-hours."]}}